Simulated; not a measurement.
{"material": "amorphous Ti₀.₆Sn₀.₄O₂ on GaN", "family": "amorphous insulators on GaN and silicon carbide", "design": {"channel": "GaN", "host": "Ti", "guest": "Sn", "share": 0.4, "nitrogen": 0}, "what": "one periodic stack of amorphous Ti₀.₆Sn₀.₄O₂ and GaN(0001), with two interfaces", "formula": "Ga120Sn15Ti22H18N120O83", "method": "Quenched from the melt with the learned potential PET-MAD, and partly relaxed in r²SCAN with the channel's inner planes held. The barriers use this stack's line-up, HSE06 edges for the channel, and dielectric-dependent PBE0 edges for the vibrating glass. The channel is two mirrored halves, whose backs are capped with hydrogen and face each other across a gap.", "check_against_measurements": {"summary": "Barriers for holes were compared with 18 photoemission values from three groups, mostly of simple oxides on GaN. A change of insulator within one group's values was 0.63 eV off, against 1.03 eV for predicting no change, but among the metal oxides alone it was hardly better than predicting no change. Barriers for electrons failed the same check (1.6 eV off, no better than no change), and oxynitrides, the interface's own dipole and the other properties are unchecked.", "properties": {"barrier for holes": {"bar": "missed, with an error in a change of 0.63 eV, where 0.5 was allowed and predicting no change gives 1.03", "least_change_taken_as_resolved": "0.65 eV"}}, "failed": {"barrier for electrons": "an error in a change of 1.63 eV, against a bar of 0.50 and 1.60 for predicting no change"}}, "known_limit": "Against 12 measured cases on GaN and SiC, ten of this method's conduction edges were within about 0.8 eV, as often high as low. MgO's was about 3 eV too low, and that of an oxide of Al and Ti 1.5 eV too high. So a change in the barrier for electrons between insulators was no better than predicting none.", "caveats": ["By our own rule, a cell is partly crystallised if its cations' strongest Bragg peak is over half a perfect crystal's. Glassy ones have 0.15 to 0.4 of it, and some lie between.", "The hybrid's gaps of these glasses can miss those of real films by about 2 eV either way. Silica's is 9.9 eV against a measured 8.9 (Afanas'ev and Stesmans, 2000), and MgO's barriers on GaN are 2.3 eV for holes and 0.1 for electrons, against a measured 1.2 and 2.8 (Supardan and colleagues, 2019)."], "against_photoemission": "This very pair wasn't compared. In the check's TiO₂ on GaN, the insulator's conduction edge over the channel's valence edge is 0.53 eV above one group's measured value, and the barrier for holes is 0.34 eV above one group's measured value. This design may miss by another amount.", "quench_ps": 13.8, "partly_crystallised": false, "strongest_bragg_peak_of_the_cations": 0.277, "barriers_ev": {"electrons": 0.042, "holes": 1.477}, "r2scan_gap_at_one_k_point_ev": 2.23, "largest_force_left_ev_angstrom": 0.061, "structure_from_learned_potential": {"lattice_angstrom": [[9.567, 5.524, 0.0], [-9.567, 5.524, 0.0], [0.0, 0.0, 47.129]], "sites_fractional": [["Ga", 0.9964, 0.4981, 0.5945], ["Ga", 0.1631, 0.8301, 0.5969], ["Ga", 0.9979, 0.9976, 0.5954], ["Ga", 0.1619, 0.3323, 0.5945], ["Ga", 0.3303, 0.6646, 0.595], ["Ga", 0.3301, 0.1643, 0.5956], ["Ga", 0.4984, 0.5002, 0.5946], ["Ga", 0.6669, 0.8351, 0.5955], ["Ga", 0.4957, 0.9966, 0.595], ["Ga", 0.6627, 0.3315, 0.595], ["Ga", 0.8311, 0.6633, 0.5962], ["Ga", 0.8271, 0.1622, 0.5951], ["N", 0.1634, 0.664, 0.5816], ["N", 0.3289, 0.9972, 0.5822], ["N", 0.1631, 0.1657, 0.5817], ["N", 0.3286, 0.4982, 0.5811], ["N", 0.4979, 0.8307, 0.5815], ["N", 0.4974, 0.3318, 0.5814], ["N", 0.6664, 0.668, 0.5822], ["N", 0.8319, 0.9998, 0.5812], ["N", 0.6626, 0.1643, 0.5815], ["N", 0.8306, 0.4966, 0.5812], ["N", 0.9969, 0.8305, 0.5823], ["N", 0.9943, 0.3299, 0.5819], ["Ga", 0.1664, 0.6667, 0.5405], ["Ga", 0.3324, 0.9993, 0.5408], ["Ga", 0.1663, 0.1664, 0.5405], ["Ga", 0.3329, 0.5001, 0.5402], ["Ga", 0.5, 0.833, 0.5404], ["Ga", 0.4996, 0.3329, 0.5403], ["Ga", 0.6671, 0.6671, 0.5407], ["Ga", 0.8331, 0.9998, 0.5403], ["Ga", 0.6663, 0.1665, 0.5403], ["Ga", 0.8329, 0.4996, 0.5402], ["Ga", 0.9997, 0.8328, 0.5409], ["Ga", 0.9993, 0.3328, 0.5403], ["N", 0.0, 0.5, 0.5267], ["N", 0.1667, 0.8333, 0.5267], ["N", 0.0, 0.0, 0.5267], ["N", 0.1667, 0.3333, 0.5267], ["N", 0.3333, 0.6667, 0.5267], ["N", 0.3333, 0.1667, 0.5267], ["N", 0.5, 0.5, 0.5267], ["N", 0.6667, 0.8333, 0.5267], ["N", 0.5, 0.0, 0.5267], ["N", 0.6667, 0.3333, 0.5267], ["N", 0.8333, 0.6667, 0.5267], ["N", 0.8333, 0.1667, 0.5267], ["Ga", 0.0, 0.5, 0.4851], ["Ga", 0.1667, 0.8333, 0.4851], ["Ga", 0.0, 0.0, 0.4851], ["Ga", 0.1667, 0.3333, 0.4851], ["Ga", 0.3333, 0.6667, 0.4851], ["Ga", 0.3333, 0.1667, 0.4851], ["Ga", 0.5, 0.5, 0.4851], ["Ga", 0.6667, 0.8333, 0.4851], ["Ga", 0.5, 0.0, 0.4851], ["Ga", 0.6667, 0.3333, 0.4851], ["Ga", 0.8333, 0.6667, 0.4851], ["Ga", 0.8333, 0.1667, 0.4851], ["N", 0.1667, 0.6667, 0.4715], ["N", 0.3333, 1.0, 0.4715], ["N", 0.1667, 0.1667, 0.4715], ["N", 0.3333, 0.5, 0.4715], ["N", 0.5, 0.8333, 0.4715], ["N", 0.5, 0.3333, 0.4715], ["N", 0.6667, 0.6667, 0.4715], ["N", 0.8333, 1.0, 0.4715], ["N", 0.6667, 0.1667, 0.4715], ["N", 0.8333, 0.5, 0.4715], ["N", 0.0, 0.8333, 0.4715], ["N", 1.0, 0.3333, 0.4715], ["Ga", 0.1667, 0.6667, 0.43], ["Ga", 0.3333, 1.0, 0.43], ["Ga", 0.1667, 0.1667, 0.43], ["Ga", 0.3333, 0.5, 0.43], ["Ga", 0.5, 0.8333, 0.43], ["Ga", 0.5, 0.3333, 0.43], ["Ga", 0.6667, 0.6667, 0.43], ["Ga", 0.8333, 1.0, 0.43], ["Ga", 0.6667, 0.1667, 0.43], ["Ga", 0.8333, 0.5, 0.43], ["Ga", 0.0, 0.8333, 0.43], ["Ga", 1.0, 0.3333, 0.43], ["N", 0.0, 0.5, 0.4164], ["N", 0.1667, 0.8333, 0.4164], ["N", 0.0, 0.0, 0.4164], ["N", 0.1667, 0.3333, 0.4164], ["N", 0.3333, 0.6667, 0.4164], ["N", 0.3333, 0.1667, 0.4164], ["N", 0.5, 0.5, 0.4164], ["N", 0.6667, 0.8333, 0.4164], ["N", 0.5, 0.0, 0.4164], ["N", 0.6667, 0.3333, 0.4164], ["N", 0.8333, 0.6667, 0.4164], ["N", 0.8333, 0.1667, 0.4164], ["Ga", 0.0, 0.5, 0.3749], ["Ga", 0.1667, 0.8333, 0.3749], ["Ga", 0.0, 0.0, 0.3749], ["Ga", 0.1667, 0.3333, 0.3749], ["Ga", 0.3333, 0.6667, 0.3749], ["Ga", 0.3333, 0.1667, 0.3749], ["Ga", 0.5, 0.5, 0.3749], ["Ga", 0.6667, 0.8333, 0.3749], ["Ga", 0.5, 0.0, 0.3749], ["Ga", 0.6667, 0.3333, 0.3749], ["Ga", 0.8333, 0.6667, 0.3749], ["Ga", 0.8333, 0.1667, 0.3749], ["N", 0.1667, 0.6667, 0.3613], ["N", 0.3333, 1.0, 0.3613], ["N", 0.1667, 0.1667, 0.3613], ["N", 0.3333, 0.5, 0.3613], ["N", 0.5, 0.8333, 0.3613], ["N", 0.5, 0.3333, 0.3613], ["N", 0.6667, 0.6667, 0.3613], ["N", 0.8333, 1.0, 0.3613], ["N", 0.6667, 0.1667, 0.3613], ["N", 0.8333, 0.5, 0.3613], ["N", 0.0, 0.8333, 0.3613], ["N", 1.0, 0.3333, 0.3613], ["H", 0.3333, 1.0, 0.3397], ["H", 0.1667, 0.1667, 0.3397], ["H", 0.3333, 0.5, 0.3397], ["H", 0.5, 0.8333, 0.3397], ["H", 0.6667, 0.6667, 0.3397], ["H", 0.6667, 0.1667, 0.3397], ["H", 0.8333, 0.5, 0.3397], ["H", 0.0, 0.8333, 0.3397], ["H", 1.0, 0.3333, 0.3397], ["Ga", 0.9965, 0.4991, 0.0006], ["Ga", 0.1642, 0.8344, 0.0011], ["Ga", 0.9959, 0.9983, 0.0], ["Ga", 0.167, 0.3366, 0.9986], ["Ga", 0.3336, 0.6648, 0.0], ["Ga", 0.3342, 0.1646, 0.9989], ["Ga", 0.4982, 0.4974, 0.9998], ["Ga", 0.6636, 0.8326, 0.0002], ["Ga", 0.4945, 0.9955, 0.0012], ["Ga", 0.6656, 0.3342, 0.0003], ["Ga", 0.83, 0.6657, 0.0003], ["Ga", 0.8323, 0.1683, 0.0015], ["N", 0.1667, 0.6669, 0.0127], ["N", 0.3305, 0.9995, 0.0147], ["N", 0.1662, 0.1679, 0.0115], ["N", 0.3317, 0.4979, 0.0137], ["N", 0.4972, 0.8308, 0.0146], ["N", 0.4973, 0.3318, 0.0139], ["N", 0.6613, 0.6651, 0.0135], ["N", 0.8308, 0.9996, 0.014], ["N", 0.6628, 0.164, 0.0135], ["N", 0.8322, 0.5003, 0.0143], ["N", 0.9978, 0.8339, 0.0144], ["N", 0.0013, 0.3336, 0.0142], ["Ga", 0.1671, 0.6669, 0.0547], ["Ga", 0.333, 0.0003, 0.0554], ["Ga", 0.1669, 0.1672, 0.054], ["Ga", 0.3332, 0.4995, 0.0549], ["Ga", 0.4999, 0.8328, 0.0553], ["Ga", 0.4995, 0.3331, 0.0548], ["Ga", 0.6658, 0.6664, 0.0548], ["Ga", 0.8331, 0.9997, 0.0551], ["Ga", 0.666, 0.1664, 0.055], ["Ga", 0.8333, 0.5002, 0.0551], ["Ga", 0.9996, 0.8334, 0.0552], ["Ga", 0.0009, 0.3336, 0.0551], ["N", 0.0, 0.5, 0.0687], ["N", 0.1667, 0.8333, 0.0687], ["N", 0.0, 0.0, 0.0687], ["N", 0.1667, 0.3333, 0.0687], ["N", 0.3333, 0.6667, 0.0687], ["N", 0.3333, 0.1667, 0.0687], ["N", 0.5, 0.5, 0.0687], ["N", 0.6667, 0.8333, 0.0687], ["N", 0.5, 0.0, 0.0687], ["N", 0.6667, 0.3333, 0.0687], ["N", 0.8333, 0.6667, 0.0687], ["N", 0.8333, 0.1667, 0.0687], ["Ga", 0.0, 0.5, 0.1102], ["Ga", 0.1667, 0.8333, 0.1102], ["Ga", 0.0, 0.0, 0.1102], ["Ga", 0.1667, 0.3333, 0.1102], ["Ga", 0.3333, 0.6667, 0.1102], ["Ga", 0.3333, 0.1667, 0.1102], ["Ga", 0.5, 0.5, 0.1102], ["Ga", 0.6667, 0.8333, 0.1102], ["Ga", 0.5, 0.0, 0.1102], ["Ga", 0.6667, 0.3333, 0.1102], ["Ga", 0.8333, 0.6667, 0.1102], ["Ga", 0.8333, 0.1667, 0.1102], ["N", 0.1667, 0.6667, 0.1238], ["N", 0.3333, 1.0, 0.1238], ["N", 0.1667, 0.1667, 0.1238], ["N", 0.3333, 0.5, 0.1238], ["N", 0.5, 0.8333, 0.1238], ["N", 0.5, 0.3333, 0.1238], ["N", 0.6667, 0.6667, 0.1238], ["N", 0.8333, 1.0, 0.1238], ["N", 0.6667, 0.1667, 0.1238], ["N", 0.8333, 0.5, 0.1238], ["N", 0.0, 0.8333, 0.1238], ["N", 1.0, 0.3333, 0.1238], ["Ga", 0.1667, 0.6667, 0.1653], ["Ga", 0.3333, 1.0, 0.1653], ["Ga", 0.1667, 0.1667, 0.1653], ["Ga", 0.3333, 0.5, 0.1653], ["Ga", 0.5, 0.8333, 0.1653], ["Ga", 0.5, 0.3333, 0.1653], ["Ga", 0.6667, 0.6667, 0.1653], ["Ga", 0.8333, 1.0, 0.1653], ["Ga", 0.6667, 0.1667, 0.1653], ["Ga", 0.8333, 0.5, 0.1653], ["Ga", 0.0, 0.8333, 0.1653], ["Ga", 1.0, 0.3333, 0.1653], ["N", 0.0, 0.5, 0.1789], ["N", 0.1667, 0.8333, 0.1789], ["N", 0.0, 0.0, 0.1789], ["N", 0.1667, 0.3333, 0.1789], ["N", 0.3333, 0.6667, 0.1789], ["N", 0.3333, 0.1667, 0.1789], ["N", 0.5, 0.5, 0.1789], ["N", 0.6667, 0.8333, 0.1789], ["N", 0.5, 0.0, 0.1789], ["N", 0.6667, 0.3333, 0.1789], ["N", 0.8333, 0.6667, 0.1789], ["N", 0.8333, 0.1667, 0.1789], ["Ga", 0.0, 0.5, 0.2204], ["Ga", 0.1667, 0.8333, 0.2204], ["Ga", 0.0, 0.0, 0.2204], ["Ga", 0.1667, 0.3333, 0.2204], ["Ga", 0.3333, 0.6667, 0.2204], ["Ga", 0.3333, 0.1667, 0.2204], ["Ga", 0.5, 0.5, 0.2204], ["Ga", 0.6667, 0.8333, 0.2204], ["Ga", 0.5, 0.0, 0.2204], ["Ga", 0.6667, 0.3333, 0.2204], ["Ga", 0.8333, 0.6667, 0.2204], ["Ga", 0.8333, 0.1667, 0.2204], ["N", 0.1667, 0.6667, 0.234], ["N", 0.3333, 1.0, 0.234], ["N", 0.1667, 0.1667, 0.234], ["N", 0.3333, 0.5, 0.234], ["N", 0.5, 0.8333, 0.234], ["N", 0.5, 0.3333, 0.234], ["N", 0.6667, 0.6667, 0.234], ["N", 0.8333, 1.0, 0.234], ["N", 0.6667, 0.1667, 0.234], ["N", 0.8333, 0.5, 0.234], ["N", 0.0, 0.8333, 0.234], ["N", 1.0, 0.3333, 0.234], ["H", 0.3333, 1.0, 0.2557], ["H", 0.1667, 0.1667, 0.2557], ["H", 0.3333, 0.5, 0.2557], ["H", 0.5, 0.8333, 0.2557], ["H", 0.6667, 0.6667, 0.2557], ["H", 0.6667, 0.1667, 0.2557], ["H", 0.8333, 0.5, 0.2557], ["H", 0.0, 0.8333, 0.2557], ["H", 1.0, 0.3333, 0.2557], ["Sn", 0.4464, 0.0195, 0.7772], ["Ti", 0.1371, 0.696, 0.8469], ["O", 0.9277, 0.877, 0.8561], ["O", 0.5852, 0.9832, 0.6838], ["O", 0.158, 0.3398, 0.6349], ["O", 0.6532, 0.865, 0.9618], ["O", 0.4726, 0.4643, 0.9607], ["O", 0.8707, 0.2008, 0.7459], ["O", 0.1772, 0.3725, 0.9576], ["O", 0.0137, 0.4157, 0.7833], ["O", 0.6734, 0.3419, 0.9622], ["Ti", 0.9908, 0.3944, 0.7462], ["O", 0.2838, 0.6736, 0.8586], ["Ti", 0.5488, 0.5509, 0.7021], ["O", 0.3556, 0.8123, 0.7831], ["O", 0.4122, 0.3641, 0.9128], ["Ti", 0.3996, 0.6215, 0.8748], ["O", 0.5056, 0.9931, 0.6339], ["O", 0.9616, 0.6614, 0.9162], ["O", 0.7333, 0.5749, 0.8827], ["O", 0.2237, 0.94, 0.7708], ["O", 0.4244, 0.8222, 0.7313], ["Sn", 0.4147, 0.2269, 0.7176], ["O", 0.9045, 0.109, 0.7993], ["O", 0.6934, 0.3372, 0.9048], ["Ti", 0.1579, 0.7452, 0.7738], ["O", 0.9723, 0.9861, 0.9608], ["Sn", 0.5234, 0.3055, 0.9366], ["O", 0.1471, 0.8149, 0.6351], ["O", 0.4649, 0.6661, 0.9144], ["O", 0.2298, 0.3149, 0.7913], ["Ti", 0.7875, 0.4906, 0.66], ["Ti", 0.86, 0.5207, 0.8943], ["O", 0.7886, 0.8989, 0.6879], ["O", 0.9758, 0.1671, 0.6783], ["Ti", 0.1116, 0.9563, 0.7398], ["O", 0.8854, 0.4728, 0.7336], ["O", 0.8558, 0.182, 0.9624], ["Sn", 0.3361, 0.4381, 0.7593], ["Ti", 0.0005, 0.3445, 0.9415], ["O", 0.6163, 0.9859, 0.7777], ["O", 0.1551, 0.8546, 0.9621], ["O", 0.4778, 0.1433, 0.687], ["O", 0.2468, 0.9325, 0.7138], ["O", 0.8428, 0.8637, 0.9137], ["O", 0.0042, 0.7347, 0.7537], ["Sn", 0.9764, 0.8187, 0.94], ["O", 0.4354, 0.1134, 0.8112], ["O", 0.1085, 0.1833, 0.8739], ["O", 0.381, 0.3618, 0.6904], ["O", 0.9623, 0.1763, 0.9166], ["Ti", 0.3016, 0.3256, 0.8801], ["O", 0.8241, 0.1604, 0.6353], ["Sn", 0.6344, 0.1581, 0.6594], ["O", 0.9499, 0.9859, 0.749], ["Ti", 0.9022, 0.6366, 0.7208], ["Ti", 0.8145, 0.045, 0.7661], ["O", 0.8097, 0.6132, 0.6336], ["O", 0.4436, 0.9447, 0.9635], ["O", 0.3203, 0.7701, 0.6844], ["Ti", 0.4124, 0.955, 0.7076], ["O", 0.2254, 0.1422, 0.7338], ["O", 0.3657, 0.6541, 0.9612], ["O", 0.643, 0.9844, 0.9175], ["Ti", 0.2705, 0.6169, 0.7157], ["O", 0.1466, 0.9572, 0.9142], ["O", 0.8043, 0.178, 0.8718], ["O", 0.9826, 0.8444, 0.7109], ["O", 0.8116, 0.3239, 0.6764], ["O", 0.2487, 0.4445, 0.9005], ["O", 0.8213, 0.6822, 0.9629], ["O", 0.3185, 0.169, 0.6341], ["O", 0.6759, 0.8678, 0.6346], ["O", 0.1991, 0.8922, 0.8535], ["O", 0.3472, 0.8422, 0.9176], ["O", 0.1416, 0.5111, 0.6834], ["Ti", 0.8599, 0.0121, 0.6566], ["O", 0.9585, 0.6183, 0.6829], ["Sn", 0.992, 0.3344, 0.6608], ["O", 0.3272, 0.6831, 0.6342], ["O", 0.9749, 0.5794, 0.8623], ["Sn", 0.0597, 0.2985, 0.8079], ["Sn", 0.6358, 0.1369, 0.8952], ["O", 0.4447, 0.6213, 0.7806], ["Ti", 0.8225, 0.853, 0.7215], ["O", 0.9717, 0.9889, 0.6338], ["Sn", 0.7552, 0.7591, 0.8777], ["Ti", 0.982, 0.2728, 0.881], ["Ti", 0.3776, 0.0553, 0.8466], ["Sn", 0.1059, 0.9978, 0.8754], ["O", 0.9931, 0.4722, 0.9624], ["O", 0.1026, 0.6816, 0.8093], ["O", 0.5815, 0.7451, 0.8644], ["Ti", 0.5055, 0.7858, 0.7629], ["O", 0.1683, 0.4151, 0.7347], ["O", 0.4827, 0.4028, 0.7406], ["O", 0.3189, 0.1612, 0.8663], ["O", 0.0008, 0.4922, 0.6348], ["O", 0.5282, 0.6641, 0.6793], ["O", 0.4208, 0.5935, 0.7273], ["Sn", 0.1447, 0.6703, 0.6584], ["Ti", 0.3173, 0.9691, 0.9376], ["O", 0.6644, 0.3227, 0.6344], ["O", 0.4885, 0.1091, 0.7395], ["Ti", 0.477, 0.822, 0.9378], ["O", 0.6554, 0.4774, 0.6839], ["O", 0.7346, 0.6536, 0.7227], ["Ti", 0.3553, 0.4967, 0.9372], ["O", 0.9738, 0.4056, 0.9056], ["O", 0.3902, 0.4668, 0.8564], ["O", 0.5121, 0.0425, 0.8625], ["O", 0.4615, 0.1171, 0.9161], ["O", 0.0608, 0.3603, 0.8461], ["Sn", 0.5009, 0.8123, 0.6573], ["O", 0.3573, 0.1492, 0.9604], ["Sn", 0.3288, 0.3348, 0.65], ["O", 0.1643, 0.6331, 0.7426], ["O", 0.4787, 0.5001, 0.6325], ["O", 0.6894, 0.8523, 0.7488], ["Sn", 0.8208, 0.0077, 0.9386]]}, "structure_after_r2scan": {"lattice_angstrom": [[9.567, 5.524, 0.0], [-9.567, 5.524, 0.0], [0.0, 0.0, 47.129]], "sites_fractional": [["Ga", 0.999, 0.4993, 0.5944], ["Ga", 0.1655, 0.8315, 0.5968], ["Ga", 0.0001, 0.9989, 0.5951], ["Ga", 0.1644, 0.3335, 0.5944], ["Ga", 0.333, 0.666, 0.5947], ["Ga", 0.3322, 0.165, 0.5954], ["Ga", 0.5005, 0.501, 0.5943], ["Ga", 0.6699, 0.8366, 0.5951], ["Ga", 0.4979, 0.9979, 0.5948], ["Ga", 0.6651, 0.3329, 0.5949], ["Ga", 0.833, 0.6637, 0.5961], ["Ga", 0.8296, 0.1634, 0.5949], ["N", 0.1656, 0.6652, 0.5817], ["N", 0.3312, 0.9982, 0.5822], ["N", 0.1654, 0.167, 0.5817], ["N", 0.3309, 0.4994, 0.5811], ["N", 0.5005, 0.8321, 0.5815], ["N", 0.4998, 0.3325, 0.5813], ["N", 0.6688, 0.6689, 0.5822], ["N", 0.8345, 0.0014, 0.5811], ["N", 0.665, 0.1655, 0.5816], ["N", 0.8329, 0.4976, 0.5813], ["N", 0.999, 0.8314, 0.5824], ["N", 0.9969, 0.3312, 0.5821], ["Ga", 0.1667, 0.667, 0.5404], ["Ga", 0.3328, 0.9996, 0.5406], ["Ga", 0.1666, 0.1666, 0.5404], ["Ga", 0.333, 0.5001, 0.54], ["Ga", 0.5003, 0.8332, 0.5403], ["Ga", 0.5, 0.333, 0.5403], ["Ga", 0.6675, 0.6673, 0.5406], ["Ga", 0.8336, 0.0002, 0.5401], ["Ga", 0.6665, 0.1667, 0.5403], ["Ga", 0.8332, 0.4998, 0.5402], ["Ga", 0.9999, 0.8328, 0.5408], ["Ga", 0.9996, 0.333, 0.5403], ["N", 0.0, 0.5, 0.5267], ["N", 0.1667, 0.8333, 0.5267], ["N", 0.0, 0.0, 0.5267], ["N", 0.1667, 0.3333, 0.5267], ["N", 0.3333, 0.6667, 0.5267], ["N", 0.3333, 0.1667, 0.5267], ["N", 0.5, 0.5, 0.5267], ["N", 0.6667, 0.8333, 0.5267], ["N", 0.5, 0.0, 0.5267], ["N", 0.6667, 0.3333, 0.5267], ["N", 0.8333, 0.6667, 0.5267], ["N", 0.8333, 0.1667, 0.5267], ["Ga", 0.0, 0.5, 0.4851], ["Ga", 0.1667, 0.8333, 0.4851], ["Ga", 0.0, 0.0, 0.4851], ["Ga", 0.1667, 0.3333, 0.4851], ["Ga", 0.3333, 0.6667, 0.4851], ["Ga", 0.3333, 0.1667, 0.4851], ["Ga", 0.5, 0.5, 0.4851], ["Ga", 0.6667, 0.8333, 0.4851], ["Ga", 0.5, 0.0, 0.4851], ["Ga", 0.6667, 0.3333, 0.4851], ["Ga", 0.8333, 0.6667, 0.4851], ["Ga", 0.8333, 0.1667, 0.4851], ["N", 0.1667, 0.6667, 0.4715], ["N", 0.3333, 1.0, 0.4715], ["N", 0.1667, 0.1667, 0.4715], ["N", 0.3333, 0.5, 0.4715], ["N", 0.5, 0.8333, 0.4715], ["N", 0.5, 0.3333, 0.4715], ["N", 0.6667, 0.6667, 0.4715], ["N", 0.8333, 1.0, 0.4715], ["N", 0.6667, 0.1667, 0.4715], ["N", 0.8333, 0.5, 0.4715], ["N", 0.0, 0.8333, 0.4715], ["N", 1.0, 0.3333, 0.4715], ["Ga", 0.1667, 0.6667, 0.43], ["Ga", 0.3333, 1.0, 0.43], ["Ga", 0.1667, 0.1667, 0.43], ["Ga", 0.3333, 0.5, 0.43], ["Ga", 0.5, 0.8333, 0.43], ["Ga", 0.5, 0.3333, 0.43], ["Ga", 0.6667, 0.6667, 0.43], ["Ga", 0.8333, 1.0, 0.43], ["Ga", 0.6667, 0.1667, 0.43], ["Ga", 0.8333, 0.5, 0.43], ["Ga", 0.0, 0.8333, 0.43], ["Ga", 1.0, 0.3333, 0.43], ["N", 0.0, 0.5, 0.4164], ["N", 0.1667, 0.8333, 0.4164], ["N", 0.0, 0.0, 0.4164], ["N", 0.1667, 0.3333, 0.4164], ["N", 0.3333, 0.6667, 0.4164], ["N", 0.3333, 0.1667, 0.4164], ["N", 0.5, 0.5, 0.4164], ["N", 0.6667, 0.8333, 0.4164], ["N", 0.5, 0.0, 0.4164], ["N", 0.6667, 0.3333, 0.4164], ["N", 0.8333, 0.6667, 0.4164], ["N", 0.8333, 0.1667, 0.4164], ["Ga", 0.0, 0.5, 0.3749], ["Ga", 0.1667, 0.8333, 0.3749], ["Ga", 0.0, 0.0, 0.3749], ["Ga", 0.1667, 0.3333, 0.3749], ["Ga", 0.3333, 0.6667, 0.3749], ["Ga", 0.3333, 0.1667, 0.3749], ["Ga", 0.5, 0.5, 0.3749], ["Ga", 0.6667, 0.8333, 0.3749], ["Ga", 0.5, 0.0, 0.3749], ["Ga", 0.6667, 0.3333, 0.3749], ["Ga", 0.8333, 0.6667, 0.3749], ["Ga", 0.8333, 0.1667, 0.3749], ["N", 0.1667, 0.6667, 0.3613], ["N", 0.3333, 1.0, 0.3613], ["N", 0.1667, 0.1667, 0.3613], ["N", 0.3333, 0.5, 0.3613], ["N", 0.5, 0.8333, 0.3613], ["N", 0.5, 0.3333, 0.3613], ["N", 0.6667, 0.6667, 0.3613], ["N", 0.8333, 1.0, 0.3613], ["N", 0.6667, 0.1667, 0.3613], ["N", 0.8333, 0.5, 0.3613], ["N", 0.0, 0.8333, 0.3613], ["N", 1.0, 0.3333, 0.3613], ["H", 0.3333, 1.0, 0.3397], ["H", 0.1667, 0.1667, 0.3397], ["H", 0.3333, 0.5, 0.3397], ["H", 0.5, 0.8333, 0.3397], ["H", 0.6667, 0.6667, 0.3397], ["H", 0.6667, 0.1667, 0.3397], ["H", 0.8333, 0.5, 0.3397], ["H", 0.0, 0.8333, 0.3397], ["H", 1.0, 0.3333, 0.3397], ["Ga", 0.9986, 0.5003, 0.0006], ["Ga", 0.1669, 0.8358, 0.0011], ["Ga", 0.9987, 0.9998, 0.0002], ["Ga", 0.1696, 0.3384, 0.9986], ["Ga", 0.3368, 0.6663, 0.9999], ["Ga", 0.3369, 0.166, 0.9989], ["Ga", 0.5006, 0.4986, 0.0001], ["Ga", 0.6666, 0.8349, 0.0001], ["Ga", 0.497, 0.9968, 0.0015], ["Ga", 0.668, 0.3355, 0.0005], ["Ga", 0.833, 0.6674, 0.0002], ["Ga", 0.8353, 0.1699, 0.0014], ["N", 0.1693, 0.668, 0.0125], ["N", 0.333, 0.0008, 0.0146], ["N", 0.169, 0.1696, 0.0114], ["N", 0.3342, 0.4996, 0.0136], ["N", 0.4999, 0.8319, 0.0144], ["N", 0.4997, 0.3329, 0.0139], ["N", 0.6644, 0.667, 0.0132], ["N", 0.8336, 0.0012, 0.0139], ["N", 0.6657, 0.1653, 0.0133], ["N", 0.8345, 0.5017, 0.0142], ["N", 0.0007, 0.8354, 0.0143], ["N", 0.004, 0.3352, 0.0142], ["Ga", 0.1673, 0.6669, 0.0547], ["Ga", 0.3332, 0.0005, 0.0554], ["Ga", 0.1674, 0.1675, 0.0541], ["Ga", 0.3334, 0.4997, 0.0549], ["Ga", 0.5001, 0.8329, 0.0553], ["Ga", 0.4998, 0.3332, 0.055], ["Ga", 0.6662, 0.6667, 0.0548], ["Ga", 0.8333, 0.9999, 0.0551], ["Ga", 0.6664, 0.1665, 0.055], ["Ga", 0.8336, 0.5005, 0.0552], ["Ga", 0.9999, 0.8335, 0.0552], ["Ga", 0.0012, 0.3337, 0.0552], ["N", 0.0, 0.5, 0.0687], ["N", 0.1667, 0.8333, 0.0687], ["N", 0.0, 0.0, 0.0687], ["N", 0.1667, 0.3333, 0.0687], ["N", 0.3333, 0.6667, 0.0687], ["N", 0.3333, 0.1667, 0.0687], ["N", 0.5, 0.5, 0.0687], ["N", 0.6667, 0.8333, 0.0687], ["N", 0.5, 0.0, 0.0687], ["N", 0.6667, 0.3333, 0.0687], ["N", 0.8333, 0.6667, 0.0687], ["N", 0.8333, 0.1667, 0.0687], ["Ga", 0.0, 0.5, 0.1102], ["Ga", 0.1667, 0.8333, 0.1102], ["Ga", 0.0, 0.0, 0.1102], ["Ga", 0.1667, 0.3333, 0.1102], ["Ga", 0.3333, 0.6667, 0.1102], ["Ga", 0.3333, 0.1667, 0.1102], ["Ga", 0.5, 0.5, 0.1102], ["Ga", 0.6667, 0.8333, 0.1102], ["Ga", 0.5, 0.0, 0.1102], ["Ga", 0.6667, 0.3333, 0.1102], ["Ga", 0.8333, 0.6667, 0.1102], ["Ga", 0.8333, 0.1667, 0.1102], ["N", 0.1667, 0.6667, 0.1238], ["N", 0.3333, 1.0, 0.1238], ["N", 0.1667, 0.1667, 0.1238], ["N", 0.3333, 0.5, 0.1238], ["N", 0.5, 0.8333, 0.1238], ["N", 0.5, 0.3333, 0.1238], ["N", 0.6667, 0.6667, 0.1238], ["N", 0.8333, 1.0, 0.1238], ["N", 0.6667, 0.1667, 0.1238], ["N", 0.8333, 0.5, 0.1238], ["N", 0.0, 0.8333, 0.1238], ["N", 1.0, 0.3333, 0.1238], ["Ga", 0.1667, 0.6667, 0.1653], ["Ga", 0.3333, 1.0, 0.1653], ["Ga", 0.1667, 0.1667, 0.1653], ["Ga", 0.3333, 0.5, 0.1653], ["Ga", 0.5, 0.8333, 0.1653], ["Ga", 0.5, 0.3333, 0.1653], ["Ga", 0.6667, 0.6667, 0.1653], ["Ga", 0.8333, 1.0, 0.1653], ["Ga", 0.6667, 0.1667, 0.1653], ["Ga", 0.8333, 0.5, 0.1653], ["Ga", 0.0, 0.8333, 0.1653], ["Ga", 1.0, 0.3333, 0.1653], ["N", 0.0, 0.5, 0.1789], ["N", 0.1667, 0.8333, 0.1789], ["N", 0.0, 0.0, 0.1789], ["N", 0.1667, 0.3333, 0.1789], ["N", 0.3333, 0.6667, 0.1789], ["N", 0.3333, 0.1667, 0.1789], ["N", 0.5, 0.5, 0.1789], ["N", 0.6667, 0.8333, 0.1789], ["N", 0.5, 0.0, 0.1789], ["N", 0.6667, 0.3333, 0.1789], ["N", 0.8333, 0.6667, 0.1789], ["N", 0.8333, 0.1667, 0.1789], ["Ga", 0.0, 0.5, 0.2204], ["Ga", 0.1667, 0.8333, 0.2204], ["Ga", 0.0, 0.0, 0.2204], ["Ga", 0.1667, 0.3333, 0.2204], ["Ga", 0.3333, 0.6667, 0.2204], ["Ga", 0.3333, 0.1667, 0.2204], ["Ga", 0.5, 0.5, 0.2204], ["Ga", 0.6667, 0.8333, 0.2204], ["Ga", 0.5, 0.0, 0.2204], ["Ga", 0.6667, 0.3333, 0.2204], ["Ga", 0.8333, 0.6667, 0.2204], ["Ga", 0.8333, 0.1667, 0.2204], ["N", 0.1667, 0.6667, 0.234], ["N", 0.3333, 1.0, 0.234], ["N", 0.1667, 0.1667, 0.234], ["N", 0.3333, 0.5, 0.234], ["N", 0.5, 0.8333, 0.234], ["N", 0.5, 0.3333, 0.234], ["N", 0.6667, 0.6667, 0.234], ["N", 0.8333, 1.0, 0.234], ["N", 0.6667, 0.1667, 0.234], ["N", 0.8333, 0.5, 0.234], ["N", 0.0, 0.8333, 0.234], ["N", 1.0, 0.3333, 0.234], ["H", 0.3333, 1.0, 0.2557], ["H", 0.1667, 0.1667, 0.2557], ["H", 0.3333, 0.5, 0.2557], ["H", 0.5, 0.8333, 0.2557], ["H", 0.6667, 0.6667, 0.2557], ["H", 0.6667, 0.1667, 0.2557], ["H", 0.8333, 0.5, 0.2557], ["H", 0.0, 0.8333, 0.2557], ["H", 1.0, 0.3333, 0.2557], ["Sn", 0.462, 0.0351, 0.7769], ["Ti", 0.1555, 0.7068, 0.8463], ["O", 0.946, 0.8871, 0.8561], ["O", 0.5982, 0.9888, 0.6833], ["O", 0.1645, 0.3443, 0.6351], ["O", 0.6604, 0.8675, 0.9614], ["O", 0.4786, 0.4678, 0.9606], ["O", 0.8868, 0.2134, 0.7455], ["O", 0.1842, 0.3771, 0.9575], ["O", 0.0295, 0.4264, 0.7835], ["O", 0.6776, 0.342, 0.9624], ["Ti", 0.0069, 0.4067, 0.7461], ["O", 0.3019, 0.6838, 0.8579], ["Ti", 0.5637, 0.5601, 0.7007], ["O", 0.3746, 0.8291, 0.7829], ["O", 0.4245, 0.3723, 0.9125], ["Ti", 0.4161, 0.6307, 0.8745], ["O", 0.5126, 0.9966, 0.6338], ["O", 0.9719, 0.6661, 0.9156], ["O", 0.75, 0.5806, 0.8802], ["O", 0.2399, 0.9531, 0.7704], ["O", 0.4419, 0.8275, 0.7307], ["Sn", 0.431, 0.2367, 0.7165], ["O", 0.9235, 0.12, 0.7986], ["O", 0.7062, 0.3458, 0.9045], ["Ti", 0.1726, 0.7572, 0.7731], ["O", 0.9771, 0.9864, 0.9608], ["Sn", 0.5296, 0.3098, 0.9369], ["O", 0.1585, 0.8201, 0.6351], ["O", 0.4749, 0.6726, 0.9145], ["O", 0.2488, 0.3281, 0.7905], ["Ti", 0.7996, 0.495, 0.6597], ["Ti", 0.8744, 0.526, 0.8933], ["O", 0.7991, 0.906, 0.6881], ["O", 0.9844, 0.1721, 0.6782], ["Ti", 0.1246, 0.9646, 0.739], ["O", 0.9037, 0.4865, 0.7335], ["O", 0.865, 0.1836, 0.9624], ["Sn", 0.3524, 0.447, 0.758], ["Ti", 0.0078, 0.3483, 0.9413], ["O", 0.6345, 0.0055, 0.7773], ["O", 0.1632, 0.8585, 0.9619], ["O", 0.4888, 0.1471, 0.6863], ["O", 0.2598, 0.9339, 0.7138], ["O", 0.8507, 0.8654, 0.9135], ["O", 0.0204, 0.7469, 0.753], ["Sn", 0.9847, 0.8217, 0.9399], ["O", 0.4532, 0.131, 0.8106], ["O", 0.1218, 0.1883, 0.8744], ["O", 0.3964, 0.3683, 0.6894], ["O", 0.9699, 0.1796, 0.9164], ["Ti", 0.3131, 0.3351, 0.8803], ["O", 0.8301, 0.1644, 0.6354], ["Sn", 0.6461, 0.1626, 0.6587], ["O", 0.9667, 0.9964, 0.7485], ["Ti", 0.9152, 0.6468, 0.7196], ["Ti", 0.8303, 0.0581, 0.7658], ["O", 0.8183, 0.6179, 0.6337], ["O", 0.4506, 0.9478, 0.9635], ["O", 0.3326, 0.7755, 0.6842], ["Ti", 0.426, 0.9623, 0.7071], ["O", 0.2401, 0.149, 0.7315], ["O", 0.3725, 0.6583, 0.9609], ["O", 0.6523, 0.9911, 0.9175], ["Ti", 0.2854, 0.6248, 0.7154], ["O", 0.1565, 0.9608, 0.9142], ["O", 0.8143, 0.1846, 0.8716], ["O", 0.9953, 0.8529, 0.7103], ["O", 0.8216, 0.3287, 0.6764], ["O", 0.2595, 0.4516, 0.9004], ["O", 0.8309, 0.6818, 0.9625], ["O", 0.3237, 0.1701, 0.6341], ["O", 0.6843, 0.8726, 0.6341], ["O", 0.2156, 0.9024, 0.853], ["O", 0.3581, 0.8497, 0.9172], ["O", 0.1518, 0.517, 0.6836], ["Ti", 0.8673, 0.0174, 0.6563], ["O", 0.9719, 0.6261, 0.6825], ["Sn", 0.0017, 0.3401, 0.661], ["O", 0.335, 0.6857, 0.6341], ["O", 0.9955, 0.5873, 0.8619], ["Sn", 0.0779, 0.3094, 0.8073], ["Sn", 0.6475, 0.1454, 0.8954], ["O", 0.4574, 0.6323, 0.7785], ["Ti", 0.8352, 0.8631, 0.7217], ["O", 0.9796, 0.9953, 0.6337], ["Sn", 0.7723, 0.7652, 0.8768], ["Ti", 0.9922, 0.2766, 0.8807], ["Ti", 0.3931, 0.0682, 0.8459], ["Sn", 0.1239, 0.0063, 0.8754], ["O", 0.9965, 0.4731, 0.9624], ["O", 0.1202, 0.6935, 0.8088], ["O", 0.5987, 0.7535, 0.8644], ["Ti", 0.5222, 0.8031, 0.7633], ["O", 0.1821, 0.424, 0.7347], ["O", 0.4978, 0.4082, 0.7404], ["O", 0.3339, 0.1714, 0.866], ["O", 0.0082, 0.4964, 0.635], ["O", 0.5458, 0.6727, 0.6775], ["O", 0.4317, 0.592, 0.7244], ["Sn", 0.1562, 0.675, 0.6579], ["Ti", 0.3265, 0.9737, 0.9378], ["O", 0.6736, 0.3271, 0.6344], ["O", 0.5032, 0.1182, 0.7387], ["Ti", 0.4863, 0.8278, 0.9377], ["O", 0.6721, 0.4813, 0.6848], ["O", 0.747, 0.6639, 0.7225], ["Ti", 0.3631, 0.5033, 0.9373], ["O", 0.9864, 0.4107, 0.9051], ["O", 0.4037, 0.476, 0.8562], ["O", 0.5259, 0.0541, 0.8623], ["O", 0.4736, 0.1239, 0.9165], ["O", 0.0767, 0.3642, 0.846], ["Sn", 0.5101, 0.8184, 0.6566], ["O", 0.3634, 0.1527, 0.9603], ["Sn", 0.3343, 0.3362, 0.6497], ["O", 0.1815, 0.6433, 0.7428], ["O", 0.4857, 0.5, 0.6324], ["O", 0.706, 0.8661, 0.7493], ["Sn", 0.8291, 0.0102, 0.9383]]}, "definitions": "The barrier for holes is the channel's valence edge less the insulator's, and that for electrons is the insulator's conduction edge less the channel's. By our own rule, the glass's valence edge passes over one filled level for every 20 anions, which in oxides usually puts it 0.2 to 0.7 eV under the highest, and with nitrogen can put it further. Its conduction edge passes over up to as many empty levels that are spread over fewer than ten atoms.", "run_times": ["r²SCAN and HSE06 on the channel's crystal (4 atoms): 11 s on 16 vCPUs (Intel Xeon).", "melt, quench and vibrations of the glass with PET-MAD, 6 runs (105 atoms): 1,969 to 2,118 s each on 4 vCPUs (AMD EPYC).", "r²SCAN relaxation of the glass in the DFT code, 6 runs (105 atoms): 303 to 502 s each on 16 vCPUs (Intel Xeon).", "levels of the glass in the DFT code, once with HSE06 and twice with dielectric-dependent PBE0, 6 runs (105 atoms): 465 to 864 s each on 16 vCPUs (Intel Xeon).", "melt and quench of the insulator on the channel with PET-MAD, 10 runs (288 atoms): 714 to 1,967 s each on 16 vCPUs (AMD EPYC, Intel Xeon).", "r²SCAN relaxation of the stack in the DFT code, 10 runs (378 atoms): 444 to 991 s each on 16 vCPUs (Intel Xeon)."]}